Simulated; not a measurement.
{"formula": "AuInS2", "space_group": "R-3m", "property": "phonon spectrum", "method": {"name": "harmonic phonons by finite displacements in r²SCAN", "program": "The DFT code for the forces and phonopy 4.13 for the interpolation, with our own scripts for the force constants and sums", "known_error": "In our tests of r²SCAN on insulators without moments, the highest optical frequency at Γ, without any longitudinal shift, was typically 1.3% from the measured one (91 crystals) and the entropy at 298 K 1.2% (62), with nine in ten within about 6 and 4%, but one soft polar mode was 30% too low."}, "notes": ["The force constants are from frozen waves at 8 distinct wavevectors, on a superlattice that is at least 15 Å across.", "The LO–TO splitting is from Born charges and ε∞ found by perturbation theory with r²SCAN.", "The sums over the modes are given whether or not the crystal survives to each temperature, and leave out anharmonicity and thermal expansion.", "An instability between the calculated wavevectors could be missed, as could a weak one to a uniform strain.", "The Debye temperature is that of a Debye spectrum with the same mean frequency, and can lie far from the usual one, which rests on the sound waves.", "The dispersion's lines are in the reciprocal axes of the conventional cell, and run from Γ up to the wave that doubles the primitive cell. A point with * is interpolated, which is least sure for the lowest branches, and can make a real mode imaginary. At ζ = 0 the longitudinal modes have their shift for that direction.", "Wavevectors q are in the reciprocal axes of the conventional cell.", "The values leave out spin–orbit coupling.", "The remaining notes are on the crystal's structure and ground state.", "The gap in r²SCAN is typically 20 to 30% too narrow, by our tests."], "values": {"has_imaginary_modes": false, "highest_frequency_cm-1": 419, "optical_frequencies_at_gamma_cm-1": [66, 66, 164, 184, 184, 232, 232, 373, 419], "frequencies_at_zone_boundary_cm-1": {"q = (0, 0, 3/2)": [17, 17, 47, 47, 110, 140, 207, 207, 211, 211, 398, 408], "q = (0, 1/2, 1)": [27, 48, 68, 75, 88, 175, 193, 252, 264, 282, 385, 389], "q = (1/2, 0, 1/2)": [38, 42, 64, 69, 93, 173, 221, 236, 265, 279, 372, 403]}, "dispersion_cm-1": {"(ζ, 0, 0)": {"ζ = 0": [0, 0, 0, 66, 72, 164, 184, 184, 232, 286, 373, 419], "ζ = 3/8*": [38, 42, 48, 69, 105, 161, 205, 243, 259, 282, 370, 406], "ζ = 3/4": [37, 43, 59, 73, 122, 127, 214, 225, 239, 271, 380, 406], "ζ = 9/8*": [35, 36, 55, 65, 89, 146, 193, 220, 229, 239, 388, 410], "ζ = 3/2": [27, 48, 68, 75, 88, 175, 193, 252, 264, 282, 385, 389]}, "(ζ, ζ, 0)": {"ζ = 0": [0, 0, 0, 66, 72, 164, 184, 184, 232, 286, 373, 419], "ζ = 1/6*": [34, 38, 42, 77, 127, 129, 211, 232, 251, 282, 369, 410], "ζ = 1/4": [39, 43, 54, 84, 119, 146, 234, 248, 261, 275, 373, 402], "ζ = 1/3*": [34, 45, 66, 81, 133, 138, 246, 251, 267, 270, 380, 393], "ζ = 1/2": [27, 48, 68, 75, 88, 175, 193, 252, 264, 282, 385, 389]}, "(0, 0, ζ)": {"ζ = 0": [0, 0, 0, 66, 66, 170, 184, 184, 232, 232, 391, 419], "ζ = 3/8*": [6, 6, 35, 63, 63, 168, 186, 186, 230, 230, 391, 418], "ζ = 3/4*": [12, 12, 56, 56, 67, 161, 192, 192, 225, 225, 393, 414], "ζ = 9/8*": [15, 15, 49, 49, 95, 149, 200, 200, 218, 218, 396, 410], "ζ = 3/2": [17, 17, 47, 47, 110, 140, 207, 207, 211, 211, 398, 408]}}, "density_of_states": {"bin_width_cm-1": 25, "percent_of_modes": [1, 17, 11, 8, 5, 4, 4, 2, 6, 9, 11, 5, 0, 0, 3, 9, 5]}, "mean_frequency_cm-1": 185, "mean_frequency_by_element_cm-1": {"Au": 72, "In": 118, "S": 276}, "debye_temperature_of_the_mean_frequency_K": 356, "widest_gap_cm-1": 83, "branch_groups": [{"branches": 6, "range_cm-1": [0, 175], "kinetic_energy_percent": {"Au": 48, "In": 44}}, {"branches": 4, "range_cm-1": [184, 286], "kinetic_energy_percent": {"S": 91}}, {"branches": 2, "range_cm-1": [369, 419], "kinetic_energy_percent": {"S": 93}}], "zero_point_energy_meV_per_atom": 34.5, "vibrational_free_energy_meV_per_atom": {"50 K": 33, "100 K": 27, "200 K": 5, "298 K": -27, "600 K": -169, "1000 K": -416}, "vibrational_entropy_J_per_K_mol_atoms": {"50 K": 6.8, "100 K": 14.9, "200 K": 27.4, "298 K": 36.1, "600 K": 52.7, "1000 K": 65.3}, "isochoric_heat_capacity_J_per_K_mol_atoms": {"50 K": 8.8, "100 K": 14.8, "200 K": 20.8, "298 K": 22.8, "600 K": 24.4, "1000 K": 24.7}, "isochoric_specific_heat_at_298_K_J_per_g_K": 0.243, "mean_on_site_force_constant_N_per_m": {"Au": 120, "In": 123, "S": 160}, "rms_displacement_along_one_axis_at_298_K_Å": {"Au": 0.14, "In": 0.117, "S": 0.108}, "rms_displacement_along_one_axis_at_0_K_Å": {"Au": 0.042, "In": 0.041, "S": 0.05}, "rms_displacement_by_axis_at_298_K_Å": {"Au": {"c": 0.087, "perpendicular to c": 0.16}, "In": {"c": 0.125, "perpendicular to c": 0.112}, "S": {"c": 0.087, "perpendicular to c": 0.117}}}, "structure": {"cell": {"a": 3.882, "c": 21.91}, "sites": [["Au", "3a", 0, 0, 0], ["In", "3b", 0, 0, 0.5], ["S", "6c", 0, 0, 0.1042]], "relaxed_in": "r²SCAN", "starting_structure": "a calculated one from the Open Quantum Materials Database"}, "ground_state": {"method": "r²SCAN", "program": "dft", "energy_above_hull_meV_per_atom": 0, "magnetic_order": "none"}, "notes_on_the_results": {"notes": ["The optical frequencies at Γ are without the shift of the longitudinal modes, which takes none above the highest.", "The zone's boundary is listed only where a wave doubles the cell. The softest mode there has 68% of its kinetic energy on In and 32% on S, and moves the atoms mostly perpendicular to c."]}, "run_times": {"this_property": ["r²SCAN single point, 19 runs: from 7 s (4 atoms, 256 k-points) to 26 s (8 atoms, 128 k-points) on 4 vCPUs (AMD EPYC), summing to 6.2 min.", "r²SCAN single point, 15 runs (16 atoms, 64 k-points): 10 to 14 s each on 16 vCPUs (AMD EPYC), summing to 3.1 min.", "r²SCAN DFPT permittivity and Born charges with their ground state (4 atoms, 256 k-points, further k-points of its own for the field's response): 31 s on 4 vCPUs (AMD EPYC).", "phonopy, phonon spectrum and thermal properties from given force constants (4 atoms): 2 s on 4 vCPUs (AMD EPYC).", "phonopy, phonon density of states from given force constants (4 atoms): 2 s on 4 vCPUs (AMD EPYC).", "phonopy, phonon dispersion from given force constants (4 atoms): 2 s on 4 vCPUs (AMD EPYC).", "Together these used 77 vCPU-minutes."]}}